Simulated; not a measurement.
{"formula": "ZrB", "space_group": "Pnma", "property": "electric field gradients and quadrupole couplings", "method": {"name": "r²SCAN", "program": "dft", "known_error": "In our tests on 74 crystals, 83 quadrupole couplings of various elements lay typically 10% from the measured ones, and within 25% four times in five, though small ones can be far off."}, "notes": ["The gradients are for atoms at rest. Vzz is the tensor's principal value of largest size. A coupling is the size of eQVzz/h, for the isotope's tabulated quadrupole moment Q (Stone, IAEA, INDC(NDS)-0833, 2021)."], "caution": "Some of these results are doubtful; see the notes after them.", "values": {"sites": {"Zr": {"Vzz_1e21_V_per_m2": 7.29, "asymmetry": 0.4, "isotope": "91Zr", "quadrupole_coupling_size_MHz": 31.0, "highest_NQR_line_MHz": 9.04}, "B": {"Vzz_1e21_V_per_m2": -0.33, "asymmetry": 0.36, "Vzz_axis": "at 88° to its shortest bond (to B)", "isotope": "11B", "quadrupole_coupling_size_MHz": 0.328, "highest_NQR_line_MHz": 0.168}}}, "structure": {"cell": {"a": 6.624, "b": 3.254, "c": 5.045}, "sites": [["Zr", "4c", 0.1776, 0.25, 0.1279], ["B", "4c", 0.0274, 0.25, 0.5881]], "relaxed_in": "r²SCAN", "starting_structure": "a calculated one from the Alexandria database"}, "ground_state": {"method": "r²SCAN", "program": "dft", "energy_above_hull_meV_per_atom": 60, "magnetic_order": "none"}, "notes_on_the_results": {"notes": ["By Löwdin's projections, B's p orbital along the axis of Vzz holds 0.96 electrons, and the two across it 0.87 each on average. These counts move charge from anions to cations, so they compare only between sites with like neighbours, and to about 0.03 electron. In our tests an imbalance of under 0.2 electron followed the gradient poorly.", "At Zr, a coarser mesh of k-points may change the gradient by up to a quarter, or by 0.04 × 10²¹ V/m² where it is small.", "The remaining notes are on the crystal's structure and ground state.", "Another structure of this formula, one from Alexandria in space group R-3m, lies 25 meV per atom below the crystal."]}, "run_times": {"this_property": ["r²SCAN single point with electric field gradients, 2 runs (8 atoms): 7 s (1,638 k-points) and 12 s (3,564 k-points) on 16 vCPUs (AMD EPYC).", "r²SCAN single point (8 atoms, 770 k-points): 18 s on 4 vCPUs (AMD EPYC).", "Together these used 6.3 vCPU-minutes."]}}